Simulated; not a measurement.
{"formula": "Sr3PuRe2N8", "space_group": "P-3m1", "property": "effective masses", "method": {"name": "r²SCAN without spin–orbit coupling or phonons, as the bare bands' conductivity masses, averaged over each edge's carriers at 300 K", "program": "The DFT code and BoltzTraP2 26.3.1", "known_error": "We have no test on magnets or on bands as narrow as its electrons', whose masses depend strongly on the functional, and whose real carriers often hop as small polarons."}, "notes": ["A carrier's mass is the harmonic mean over directions.", "The distance to the next band is the least at one k-point, among the states within 0.1 eV of the edge.", "The masses are averaged over magnetic domains.", "The moments are held in their order, which a real crystal may have lost at 300 K. Another order, even of nearly the same energy, can halve or double a heavy mass.", "In reality an actinide's 5f bands are much changed by spin–orbit coupling and by correlation, which are left out, so the figures for any edge that is made of them are only a rough guide.", "The remaining notes are on the crystal's structure and ground state.", "A partly filled 5f shell has several states in r²SCAN, and a calculation can end in one that is up to 0.1 eV per atom above the lowest, with another gap and another ranking of the magnetic orders.", "r²SCAN puts the filled 5f levels of plutonium too high and the empty ones too low, so the real gap may be much wider than r²SCAN's.", "r²SCAN can choose the wrong magnetic order, or give one to a crystal that really has none."], "caution": "Some of these results are doubtful; see the notes after them.", "values": {"electron_mass_mₑ": 9.2, "electron_masses_by_direction_mₑ": {"in the ab plane": 10, "along c": 7.6}, "electron_density_of_states_mass_mₑ": 6.9, "effective_density_of_conduction_states_at_300_K_per_cm3": 4.5e+20, "distance_to_the_next_conduction_band_of_its_spin_eV": 0.33, "hole_mass_mₑ": 3.0, "hole_masses_by_direction_mₑ": {"in the ab plane": 3.2, "along c": 2.6}, "hole_density_of_states_mass_mₑ": 3.5, "effective_density_of_valence_states_at_300_K_per_cm3": 1.6e+20, "distance_to_the_next_valence_band_of_its_spin_eV": 0.07}, "structure": {"cell": {"a": 5.976, "c": 7.466}, "sites": [["Sr", "1a", 0, 0, 0], ["Sr", "2d", "1/3", "2/3", 0.337], ["Pu", "1b", 0, 0, 0.5], ["Re", "2d", "1/3", "2/3", 0.7831], ["N", "2d", "1/3", "2/3", 0.017], ["N", "6i", 0.1693, 0.8307, 0.6925]], "relaxed_in": "r²SCAN", "starting_structure": "a calculated one from the Alexandria database"}, "ground_state": {"method": "r²SCAN", "program": "dft", "energy_above_hull_meV_per_atom": 0, "magnetic_order": "antiferromagnetic"}, "notes_on_the_results": {"notes": ["HSE06 puts a band edge in another valley, so the masses may differ from these.", "The gap of these bands, 0.87 eV, is well under HSE06's, 2.13, so their edges may be other states than the real ones, or have other shapes.", "The magnetic cell is twice as large as the crystal's primitive cell. That folds the bands, so the next band can be the same one, brought from another wavevector.", "The remaining notes are on the crystal's structure and ground state.", "The ground state's moments on plutonium are the spins alone, without the orbital moments that spin–orbit coupling brings. The real moments on plutonium, and their order, may be quite different, or they may vanish."]}, "run_times": {"this_property": ["r²SCAN single point with band energies, 5 runs (28 atoms, 120 k-points, spin-polarised): from 90 s (bands at 39 k-points) to 7.2 min (bands at 320 k-points) on 16 vCPUs, summing to 24 min.", "BoltzTraP2, band interpolation and Boltzmann transport (28 atoms, 16 bands, 503 irreducible k-points): 5 s on 4 vCPUs (AMD EPYC).", "Together these used 6.5 vCPU-hours."]}}